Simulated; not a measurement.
{"title": "A matched pair for the selective deposition of HfO₂: HfI₄, with butanal as the inhibitor, on W(110) and on Si₃N₄", "precursor": "HfI₄ [hafnium tetraiodide]", "inhibitor": "butanal", "co-reactant": "H₂O [water]", "series": ["Selective deposition: each precursor, after butanal, on two surfaces. The first is bare W(110), and the second is amorphous Si₃N₄ with 4.3 NH₂ and 4.3 NH per nm²", "Selective deposition: HfI₄ [hafnium tetraiodide], after each inhibitor, on two surfaces. The first is bare W(110), and the second is amorphous Si₃N₄ with 4.3 NH₂ and 4.3 NH per nm²"], "method": "Plane-wave PAW DFT, on periodic slabs. Learned potentials quenched any glass and proposed the poses and paths, and r²SCAN+rVV10 refined the lowest, so it gives the structures, bond lengths and charges. The other functionals' energies are single points on those structures, with hybrids only where the slab has a gap. A lower pose or path may exist, and only a few sorts of first reaction were searched. On a layer those were up to three sorts at what is left of the surface, and one attack on the inhibitor.", "known_errors": "Such calculations failed our test of whether they predict a measured selectivity. A kinetic rule, which we fixed beforehand, turned their energies into a call of growth on one surface, on the other, or with no selectivity. It was right for 22 of 50 published cases (44%), where always saying “no selectivity” is right for 25. Of the 25 selective cases it got 6 and had 3 backwards, and it called 9 of the other 25 selective. Where all the functionals agreed it was right for 19 of 38. On 24 further cases it got 11, as does that same guess. This tests the slabs, the energies and that rule together, and says nothing of any one energy's accuracy. The simpler comparisons of rates that are given here weren't tested themselves, and neither they nor the methods' agreement should be read as a forecast of whether or where a film grows. Each surface is one small, ideal patch, which is taken to stay as it is. A rate is that of the most reactive site that was found, however scarce, so a face with few such sites can seem as reactive as one with many. Steps, grain boundaries, dirt, later reactions, the precursor's decomposition in the gas and the growth of nuclei are left out, so a ratio of first steps' rates isn't a film's selectivity. This method's transition states missed our check against measurements: r²SCAN+rVV10 put 18 of 19, mostly of small molecules on silicon and metals, lower against the gas than experiments do, and was off by 0.38 eV on average (76% of their mean size, or 3.7 decades in a rate at 250 °C), and rev-vdW-DF2 by 0.30 eV (59%). A second check judged r²SCAN+rVV10's mean errors by pass marks that we fixed beforehand. Its measurements are mostly of small molecules, and its desorptions mostly of weakly bound ones, near 200 K. The 55 free-energy barriers to desorption from metals were 22% off, mostly too high, which passes, but is no better than guessing one value for all (rev-vdW-DF2 was 30% off, mostly too low, and misses). Without Au and Ag r²SCAN+rVV10's error is 32%, which would miss. The 31 on bare oxides and graphite were 18% off, which passes (rev-vdW-DF2 was 29% off, and misses). The 20 prefactors of desorption were 1.5 decades off, mostly too high, which only just passes, but is no better than guessing one value for all. The 16 free-energy barriers to a first reaction on metals were 26% off, mostly too low, which misses (rev-vdW-DF2 was 26% off, mostly too low, and misses). The 14 free-energy barriers to a layer's decomposition on metals were 51% off, mostly too high, which misses, and is no better than guessing one value for all (rev-vdW-DF2 was 50% off, and misses). The worst was four times too high, in a perfect layer that left its fragments no free site, and 3 more layers gave no value. The 10 chances that a precursor reacts at a collision were 4.2 decades off, too high in 8, which misses, and is no better than guessing one value for all (rev-vdW-DF2 was 4.0 decades off, too high in 8, and misses). About half of those references are our estimates from the dose that saturates a face, whereas the calculation is for its best site. The 12 chances that H₂ or CH₄ reacts at a collision with a metal were 1.6 decades off, too high in 12, which passes (rev-vdW-DF2 was 1.0 decades off, too high in 10, and passes). The 43 full layers' densities were 27% off, which misses. On metals the outcome was right for 42 of 43 molecules that react on heating, and 18 of 27 that leave whole, which misses. Another 5 of its slowest cases hadn't ended. No rate was checked for a precursor of Mo, Ru or Hf, on a native oxide, or for any precursor on a layer. The Si₃N₄ slab isn't in its lowest form. The values here count from the slab as it was prepared, unless they say otherwise.", "definitions": "Energies are electronic ones, in eV, with no zero-point term. A binding energy, a top and a reaction energy count from the surface and the molecule apart, and are negative where they lie lower. A reaction's top is its highest saddle, or what stands in for one, and its products may lie higher still. Its barrier is that top above the whole molecule's bound state, as it's given. No barrier was searched between that state and the gas or a path's start, so the desorption barrier is taken as the binding's size. A reaction's values are those of the site where its path was followed, and its product may lie lower at another. A table of the fastest reaction's rates takes each method's own fastest at each temperature. But on a layer each reaction's way in from the gas was followed too, and gives the top where it's the harder step. A layer's loss counts from the intact layer, with any co-reactant apart. It's that of one of the better-held molecules, so a weaker one may go sooner, and the last ones later. A method that has no value for it is given r²SCAN+rVV10's in the fates. Those and the uptakes are a freshly dosed layer's, before any co-reactant. A star marks what is bound to the surface, and ·H a molecule or ligand that has taken up a hydrogen.", "rates": {"about": "Rates are by transition-state theory, from each named method's energies on r²SCAN+rVV10's structures, with a value for each temperature. The spread is the range of the methods' logarithms. rev-vdW-DF2 and optB88-vdW are close kin, so their agreement shows little. Gases are ideal, with their translation, rigid rotation, symmetry number and spin. Calculated vibrations are r²SCAN+rVV10's harmonic ones, of the whole molecule and of the surface's light atoms that it engages. A small imaginary one counts as real, and any under 50 cm⁻¹ is raised to that. Vibrations from the clean face are r²SCAN+rVV10's harmonic ones for the same sort of state without the inhibitor, so they leave out any entropy that crowding takes. Estimated vibrations come from a rule of ours, which turns a gas's rigid motions into soft vibrations and is fitted to calculated ones, so their prefactors are only typical ones. On 919 calculated states, most of them outside that fit, it misses the free energy's thermal part by 12% on average (about 13-fold in a rate at 280 °C), and by far more with bulky ligands, so it's shifted to match a like calculated state where there is one. Every site is taken to cover 0.2 nm², to match the calculated one, to ignore its neighbours and to trap each molecule that strikes it while it's empty. Desorption follows from that by detailed balance. “At once” marks a constant over kT/h, about 10¹³ s⁻¹, where this theory fails and no spread is given. A reaction's rate is how fast an unreacted site is converted for good, if that were its only reaction. A product can fall back until its by-product leaves, or until a further step uses it up, which is assumed to take a second. Only the time that a site spends unreacted is counted, so a rate can exceed that step's. A layer's group that leaves as a molecule counts as lost only once it's in the gas. An H atom that splits off an arriving molecule on a metal is assumed not to return. The rate includes the wait for a molecule, so it can't exceed the collisions, and methods that all reach that limit may still differ on the barrier. Tunnelling, other conformers and a weakly bound molecule's free gliding are left out, so the spread isn't the whole error. These are single steps on an ideal face, and not rates of growth.", "celsius": [150, 250, 350], "pressures_Pa": {"precursor": 10, "inhibitor": 100, "co-reactant": 100}}, "surfaces": {"W(110)": {"is": "bare W(110)", "work_function_eV": {"r²SCAN+rVV10": 4.99}}, "Si₃N₄": {"is": "amorphous Si₃N₄ with 4.3 NH₂ and 4.3 NH per nm²", "note": "This is one patch of 1.2 nm² of one glass, whose sites differ from each other and from other patches'. Its top has tetrahedra that share an edge, which may be unusually reactive.", "slab's_band_edges_from_the_vacuum_eV": {"r²SCAN+rVV10": {"highest_filled": -4.53, "lowest_empty": -0.76}, "HSE06-D3(BJ)": {"highest_filled": -5.15, "lowest_empty": -0.75}}}}, "precursor_on_the_clean_surfaces": {"W(110)": {"cell": "1.13 nm², 64 atoms before the gas, 3×3 k-points and 510 eV", "whole_molecule": {"held_by": "4 bonds between its Hf and the face's W and 8 bonds between its I and the face's W", "shortest_distances_Å": {"its Hf to the face's W": 2.75, "its I to the face's W": 2.88}, "its_most_stretched_bond": "Hf–I, by 20%", "bader_charge_of_the_bound_molecule_e": -0.61, "binding_energy_eV": {"r²SCAN+rVV10": -5.53, "rev-vdW-DF2": -4.93, "optB88-vdW": -4.64, "spread": "0.89 eV (16%)"}, "vibrations": "calculated", "desorption": {"log10_prefactor_per_second_at_250_C": 18.0, "log10_rate_constant_per_second": {"r²SCAN+rVV10": [-46.6, -34.3, -25.9], "rev-vdW-DF2": [-39.4, -28.4, -21.0], "optB88-vdW": [-36.0, -25.7, -18.7], "spread": [10.6, 8.6, 7.2]}}}, "fastest_reaction_by_r²SCAN+rVV10_at_250_C": {"equation": "HfI₄ → HfI₃* + I*", "doubts": ["Some of these results are doubtful; see the notes after them."], "sort": "scission of its Hf–I bond", "lengths_at_its_top_Å": {"Hf–I, parting": 4.06}, "bader_charge_of_the_gas's_atoms_at_its_end_e": -0.66, "reaction_energy_eV": {"r²SCAN+rVV10": -5.5, "rev-vdW-DF2": -4.94, "optB88-vdW": -4.68, "spread": "0.82 eV (15%)"}, "vibrations": "calculated", "log10_prefactor_per_second_at_250_C": 12.3, "notes_on_the_results": {"doubts": ["By r²SCAN+rVV10 at 250 °C its product mostly falls back, so its rate rests on the assumed further step, and would be higher if that is quicker, as when its parts move apart on the metal or one of them desorbs."]}}}, "Si₃N₄": {"cell": "1.16 nm², 105 atoms before the gas, 1×1 k-points and 510 eV", "doubts": ["Some of these results are doubtful; see the notes after them."], "whole_molecule": {"held_by": "1 bond between its Hf and the face's N and 3 hydrogen bonds between its I and the face's H", "shortest_distances_Å": {"its Hf to the face's N": 1.97, "its I to the face's H": 2.56}, "its_most_stretched_bond": "Hf–I, by 9%", "bader_charge_of_the_bound_molecule_e": -0.25, "binding_energy_eV": {"r²SCAN+rVV10": -2.29, "rev-vdW-DF2": -2.05, "optB88-vdW": -2.28, "HSE06-D3(BJ)": -2.91, "ωB97M-V": -2.55, "spread": "0.86 eV (38%)"}, "vibrations": "calculated", "desorption": {"log10_prefactor_per_second_at_250_C": 18.4, "log10_rate_constant_per_second": {"rev-vdW-DF2": [-4.4, 0.0, 2.9], "optB88-vdW": [-7.1, -2.2, 1.1], "HSE06-D3(BJ)": [-14.6, -8.3, -4.0], "ωB97M-V": [-10.3, -4.8, -1.1]}}}, "fastest_reaction_by_r²SCAN+rVV10_at_250_C": {"equation": "N–H* + HfI₄ → N–HfI₃* + HI", "sort": "exchange of its I with the face's N–H", "lengths_at_its_top_Å": {"N–H, parting": 1.02, "Hf–I, parting": 3.71, "Hf–N, forming": 2.33}, "reaction_energy_with_the_by_product_in_the_gas_eV": {"r²SCAN+rVV10": -1.03, "rev-vdW-DF2": -0.84, "optB88-vdW": -0.98, "HSE06-D3(BJ)": -1.37, "ωB97M-V": -1.33, "spread": "0.53 eV (51%)"}, "desorption_barrier_of_the_by_product_eV": {"r²SCAN+rVV10": 1.01, "rev-vdW-DF2": 0.91, "optB88-vdW": 0.98, "HSE06-D3(BJ)": 1.17, "ωB97M-V": 0.97, "spread": "0.26 eV (26%)"}, "vibrations": "calculated", "log10_prefactor_per_second_at_250_C": 11.8, "notes_on_the_results": {"doubts": ["Bonds other than its own changed too, and the energies include that.", "At its path's end the HI has given its proton to another atom, so its desorption energy includes its forming again."]}}, "other_reactions": [{"equation": "HfI₄ → HfI₃* + I*", "doubts": ["Some of these results are doubtful; see the notes after them."], "r²SCAN+rVV10": {"reaction_energy_eV": -2.17}, "notes_on_the_results": {"doubts": ["Its saddle is very loose, or another motion's."]}}], "notes_on_the_results": {"doubts": ["One of the face's protons moved to, or well towards, another atom under the bound molecule. The binding includes that, and no barrier to it was searched for."]}}}, "inhibitor_on_the_clean_surfaces": {"W(110)": {"cell": "1.13 nm², 64 atoms before the gas, 3×3 k-points and 540 eV", "whole_molecule": {"held_by": "2 bonds between its O and the face's W and 4 bonds between its C and the face's W", "shortest_distances_Å": {"its O to the face's W": 2.07, "its C to the face's W": 2.24}, "its_most_stretched_bond": "C–O, by 20%", "bader_charge_of_the_bound_molecule_e": -1.05, "binding_energy_eV": {"r²SCAN+rVV10": -2.76, "rev-vdW-DF2": -2.35, "optB88-vdW": -2.26, "spread": "0.50 eV (18%)"}, "vibrations": "calculated", "desorption": {"log10_prefactor_per_second_at_250_C": 18.8, "log10_rate_constant_per_second": {"r²SCAN+rVV10": [-13.9, -7.7, -3.4], "rev-vdW-DF2": [-9.1, -3.8, -0.2], "optB88-vdW": [-8.0, -2.9, 0.6], "spread": [5.9, 4.8, 4.0]}}}, "fastest_reaction_by_r²SCAN+rVV10_at_250_C": {"equation": "butanal → C₄H₇O* + H*, by C–H scission", "doubts": ["Some of these results are doubtful; see the notes after them."], "sort": "scission of one of its C–H bonds", "lengths_at_its_top_Å": {"C–H, parting": 1.56}, "bader_charge_of_the_gas's_atoms_at_its_end_e": -1.64, "vibrations": "calculated", "log10_prefactor_per_second_at_250_C": 13.2, "notes_on_the_results": {"doubts": ["By r²SCAN+rVV10 at 250 °C its H could return within a second, so its rate holds only if that H is carried off.", "Its reaction energy is that of a lower form of the product, to which no way was calculated."]}}}, "Si₃N₄": {"cell": "1.16 nm², 105 atoms before the gas, 1×1 k-points and 540 eV", "whole_molecule": {"held_by": "1 hydrogen bond between its O and the face's H", "shortest_distances_Å": {"its O to the face's H": 2.05}, "bader_charge_of_the_bound_molecule_e": -0.04, "binding_energy_eV": {"r²SCAN+rVV10": -0.71, "rev-vdW-DF2": -0.63, "optB88-vdW": -0.8, "HSE06-D3(BJ)": -0.74, "ωB97M-V": -0.75, "spread": "0.17 eV (24%)"}, "vibrations": "calculated", "desorption": {"log10_prefactor_per_second_at_250_C": 17.0, "log10_rate_constant_per_second": {"r²SCAN+rVV10": [9.8, 11.2, 12.1], "rev-vdW-DF2": [10.9, 12.0, 12.8], "optB88-vdW": [8.8, 10.4, 11.4], "HSE06-D3(BJ)": [9.5, 11.0, 11.9], "ωB97M-V": [9.4, 10.9, 11.8], "spread": [2.1, 1.6, 1.4]}}}, "fastest_reaction_by_r²SCAN+rVV10_at_250_C": {"equation": "butanal → C₄H₈O*, with new covalent bonds", "sort": "a reaction in which the face's Si–N bond parts", "lengths_at_its_top_Å": {"Si–N, parting": 1.89, "O–Si, forming": 2.53, "C–N, forming": 1.55}, "bader_charge_of_the_gas's_atoms_at_its_end_e": -0.49, "vibrations": "calculated", "log10_prefactor_per_second_at_250_C": 11.2}, "other_reactions": [{"equation": "N–H* + butanal → N–(butanal·H)* (one of its paths)", "doubts": ["Some of these results are doubtful; see the notes after them."], "notes_on_the_results": {"doubts": ["At 250 °C its product mostly falls back.", "A neighbouring proton served, and at the path's end its group hasn't got the reacting group's own in return.", "Its reaction energy is that of a lower form of the product, to which no way was calculated."]}}, {"equation": "N–H* + butanal → N–(butanal·H)* (one of its paths)", "doubts": ["Some of these results are doubtful; see the notes after them."], "notes_on_the_results": {"doubts": ["Its reaction energy is that of a lower form of the product, to which no way was calculated."]}}, {"equation": "NH₂* + butanal → N=C₄H₈* + H₂O"}]}}, "inhibitor_layers": {"W(110)": {"form": "a layer of C₄H₇O from butanal, held by O–W and C–W bonds (butanal → C₄H₇O* + ½ H₂)", "height_Å": 5.2, "bonds_to_the_face": {"C–W": {"mean_Å": 2.38}, "O–W": {"for_each_molecule": 1.5, "mean_Å": 2.09}}, "share_of_the_face_hidden_from_above": 0.92, "widest_opening_from_above_Å": 1.2, "widest_opening_with_one_missing_Å": 2.7, "energy_of_adding_the_first_eV": {"r²SCAN+rVV10": -2.32, "rev-vdW-DF2": -2.05, "optB88-vdW": -1.98, "spread": "0.34 eV (15%)"}, "loss_by_H₂O": {"equation": "C₄H₇O* + H₂O → butanal + OH*", "doubts": ["Some of these results are doubtful; see the notes after them."], "reaction_energy_with_the_by_product_in_the_gas_eV": {"r²SCAN+rVV10": 1.0, "rev-vdW-DF2": 0.95, "optB88-vdW": 0.92, "spread": "0.08 eV (8%)"}, "vibrations": "calculated", "log10_rate_per_molecule_per_second": {"r²SCAN+rVV10": [-6.5, -5.0], "rev-vdW-DF2": [-7.9, -6.1, -4.9], "optB88-vdW": [-7.7, -4.8]}, "notes_on_the_results": {"doubts": ["A stretch of its way has no located saddle, and a higher one may lie there.", "The layer is crowded, in that its weakest molecule gains 0.4 eV less than a lone one in r²SCAN+rVV10. Any one molecule's loss can relieve that, so a fast loss may only thin the layer."]}}}, "Si₃N₄": {"doubts": ["Some of these results are doubtful; see the notes after them."], "height_Å": 5.4, "bonds_to_the_face": {"C–N": {"mean_Å": 1.43}, "O–Si": {"mean_Å": 1.67}}, "face's_protons_left_in_the_cell": {"N–H": 15}, "energy_of_adding_the_first_eV": {"r²SCAN+rVV10": -1.64, "rev-vdW-DF2": -1.47, "optB88-vdW": -1.55, "HSE06-D3(BJ)": -1.67, "ωB97M-V": -1.63, "spread": "0.20 eV (12%)"}, "notes_on_the_results": {"doubts": ["By r²SCAN+rVV10 this form wouldn't be taken up in 100 s at 100 Pa and then stay for a second, between 100 and 300 °C, so the layer may not form.", "The layer that we call full hides 18% of the face, not counting the face's own groups, and has an opening 9.6 Å wide. One more molecule can be added, and only our criterion on its energy stops the layer there."]}}}, "precursor_on_a_full_layer": {"W(110)": {"cell": "1.48 nm², with 156 atoms in the slab and its layer, 2×2 k-points and a cutoff of 540 eV", "whole_molecule": {"held_by": "no bond or hydrogen bond, going by distances", "shortest_distances_Å": {"its Hf to an inhibitor's H": 3.0}, "height_of_its_Hf_above_the_undisturbed_layer's_highest_heavy_atom_Å": 3.0, "bader_charge_of_the_bound_molecule_e": 0.04, "binding_energy_eV": {"r²SCAN+rVV10": -0.4, "rev-vdW-DF2": -0.34, "optB88-vdW": -0.52, "spread": "0.18 eV (45%)"}, "vibrations": "estimated", "desorption": {"log10_rate_constant_per_second": {"r²SCAN+rVV10": ["at once", "at once", "at once"], "rev-vdW-DF2": ["at once", "at once", "at once"], "optB88-vdW": [12.9, "at once", "at once"]}}}}, "Si₃N₄": {"note": "These take the layer as given, though r²SCAN+rVV10 doesn't show it to stay at 150 or 250 or 350 °C.", "cell": "1.16 nm², with 118 atoms in the slab and its layer, 1×1 k-points and a cutoff of 540 eV", "not_searched": ["The clean face's reaction HfI₄ → HfI₃* + I* wasn't searched here."], "whole_molecule": {"held_by": "bonding of its Hf to the face's N and hydrogen bonding of its I to the face's H", "shortest_distances_Å": {"its I to the face's H": 2.47, "its Hf to the face's N": 2.3}, "height_of_its_Hf_above_the_undisturbed_layer's_highest_heavy_atom_Å": -2.7, "bader_charge_of_the_bound_molecule_e": -0.04, "binding_energy_eV": {"r²SCAN+rVV10": -1.76, "rev-vdW-DF2": -1.49, "optB88-vdW": -1.73, "HSE06-D3(BJ)": -2.35, "spread": "0.86 eV (49%)"}, "vibrations": "estimated", "desorption": {"log10_prefactor_per_second_at_250_C": 19.4, "log10_rate_constant_per_second": {"r²SCAN+rVV10": [-1.7, 2.3, 5.1], "rev-vdW-DF2": [1.5, 4.9, 7.2], "optB88-vdW": [-1.4, 2.6, 5.3], "HSE06-D3(BJ)": [-8.8, -3.4, 0.2], "spread": [10.3, 8.3, 7.0]}}}, "fastest_reaction_by_r²SCAN+rVV10_at_250_C": {"equation": "N–H* + HfI₄ → N–HfI₃* + HI", "doubts": ["Some of these results are doubtful; see the notes after them."], "sort": "exchange of its I with the face's N–H", "lengths_at_its_top_Å": {"N–H, parting": 1.27, "Hf–I, parting": 6.22, "Hf–N, forming": 2.14}, "reaction_energy_with_the_by_product_in_the_gas_eV": {"r²SCAN+rVV10": -0.98, "rev-vdW-DF2": -0.77, "optB88-vdW": -0.95, "HSE06-D3(BJ)": -1.35, "spread": "0.58 eV (59%)"}, "desorption_barrier_of_the_by_product_eV": {"r²SCAN+rVV10": 0.91, "rev-vdW-DF2": 0.86, "optB88-vdW": 0.93, "HSE06-D3(BJ)": 1.13, "spread": "0.27 eV (30%)"}, "vibrations": "calculated and from the clean face and estimated", "log10_prefactor_per_second_at_250_C": 13.1, "notes_on_the_results": {"doubts": ["Other bonds changed too, or an inhibitor was pushed up, and the energies include that."]}}, "other_reactions": [{"equation": "N–[C₄H₈O]* + HfI₄ → N–HfI₃* + [C₄H₈O]I*, where the inhibitor's group is in square brackets", "doubts": ["Some of these results are doubtful; see the notes after them."], "r²SCAN+rVV10": {"reaction_energy_eV": -1.59}, "notes_on_the_results": {"doubts": ["At 250 °C its product mostly falls back.", "Its saddle wasn't followed down to the reactants and the products."]}}]}}, "precursor_on_a_layer_with_one_molecule_missing": {"W(110)": {"cell": "1.48 nm², with 144 atoms in the slab and its layer, 2×2 k-points and a cutoff of 540 eV", "whole_molecule": {"held_by": "bonding of its Hf to an inhibitor's O and bonding of its I to the face's W", "shortest_distances_Å": {"its I to the face's W": 2.83, "its Hf to an inhibitor's O": 2.05}, "height_of_its_Hf_above_the_undisturbed_layer's_highest_heavy_atom_Å": -0.5, "bader_charge_of_the_bound_molecule_e": 0.14, "binding_energy_eV": {"r²SCAN+rVV10": -1.94, "rev-vdW-DF2": -1.59, "optB88-vdW": -1.78, "spread": "0.35 eV (18%)"}, "vibrations": "estimated", "desorption": {"log10_prefactor_per_second_at_250_C": 18.8, "log10_rate_constant_per_second": {"r²SCAN+rVV10": [-3.5, 0.7, 3.6], "rev-vdW-DF2": [0.6, 4.1, 6.5], "optB88-vdW": [-1.7, 2.2, 4.9], "spread": [4.1, 3.4, 2.9]}}}, "reactions": "No further reaction was searched, since in the learned potential the precursor reacts freely with the face itself. The products of scission of its Hf–I bond didn't keep their bonds as DFT relaxed them."}, "Si₃N₄": "The cell holds one molecule, so this is the clean surface."}, "comparison": {"about": "These are calculated steps on ideal slabs, and no forecast of whether or where a film grows, even where the methods agree. A rule that we built on such steps called 22 of 50 published cases of selective deposition rightly (44%), where always saying “no selectivity” gets 25. What follows comes from the same states as the rates above. The precursor's uptake is how often an empty site gains it for at least a second. Where the bound molecule stays that long, every collision is assumed to count, less any that a calculated saddle before that state turns back. Otherwise it's the collisions times the chance of its likeliest reaction that leaves its central atom there. It has a range where a product can fall back or carry that atom off, or where the whole molecule, if it ignored its neighbours, would fill most sites but leaves within a second, as the further step that uses that state up takes a second or no time. Where r²SCAN+rVV10 has a by-product leave within that second, its calculated exit is the further step, and gives no range. By our own criterion the inhibitor stays where a lone molecule takes the layer's form within 100 s at 100 Pa, and then can't return to the gas within a second. A form that loses an H to a metal, or an acidic one to a bare metallic nitride's N or a metal's adsorbed O (whose hop to the metal is assumed), stays instead unless it's over 0.2 eV uphill in free energy, with that H adsorbed or gone as H₂ at 0.1 Pa, and always where we lack the H's energy. The layer is then taken to be complete, unless heat removes one of its molecules, or takes one over the top of a scission on a metal (other than a β hydrogen's), within a second, which may only thin it, and the precursor then has no rate. Nor has it where a form that wouldn't last crosses such a top, or loses one of two fragments other than H, sooner than it returns to the gas. Otherwise, where no form stays the surface is taken to be clean, though a few molecules may still break there, and where only another form does, whose layer wasn't calculated, the precursor has no rate. A layer is full by our own cut-off on what a further molecule gains, and a missing molecule's site is as it was before the inhibitor came. Further bonds, cross-links and reactions of a molecule's leftover ligands are left out, and only a few sorts of loss were searched. A form that has given off a by-product is assumed not to return, though on a hydroxylated oxide it might, by taking a neighbouring OH's proton.", "the_inhibitor's_fate": {"W(110)": {"note": "These leave out its decomposition, which has no calculated rate.", "r²SCAN+rVV10": ["stays unless it decomposes", "stays unless it decomposes", "stays unless it decomposes"], "rev-vdW-DF2": ["stays unless it decomposes", "stays unless it decomposes", "stays unless it decomposes"], "optB88-vdW": ["stays unless it decomposes", "stays unless it decomposes", "stays unless it decomposes"]}, "Si₃N₄": {"note": "These leave out its decomposition, which has no calculated rate.", "r²SCAN+rVV10": ["reacts too slowly to stay", "reacts too slowly to stay", "reacts too slowly to stay"], "rev-vdW-DF2": ["reacts too slowly to stay", "reacts too slowly to stay", "doesn't stay"], "optB88-vdW": ["reacts too slowly to stay", "reacts too slowly to stay", "doesn't stay"], "HSE06-D3(BJ)": ["reacts too slowly to stay", "reacts too slowly to stay", "stays"], "ωB97M-V": ["reacts too slowly to stay", "reacts too slowly to stay", "reacts too slowly to stay"]}}, "log10_of_the_precursor's_uptake_on_W(110)_over_that_on_Si₃N₄": {"without the inhibitor": {"r²SCAN+rVV10": [0.0, 0.0, 0.0], "rev-vdW-DF2": [0.0, 0.0, 0.0], "optB88-vdW": [0.0, 0.0, 0.0], "spread": [0.0, 0.0, 0.0]}}, "at_250_C": {"the inhibitor": "By r²SCAN+rVV10, on W(110) the inhibitor stays unless it decomposes, and on Si₃N₄ it reacts too slowly to stay. On W(110) no rate is given for the layer's loss by heat. On Si₃N₄ the inhibitor would react in about 10^2.4 s, so a longer dose or a slightly lower barrier would leave some of it.", "without the inhibitor": "By r²SCAN+rVV10, on W(110) the precursor binds by 5.5 eV and stays, and is assumed to be taken up at every collision, which is an upper limit, as any barrier on its way in is left out. On Si₃N₄ the precursor binds by 2.3 eV and stays, and is assumed to be taken up at every collision, which is an upper limit, as any barrier on its way in is left out. Its calculated uptake is within tenfold on the two by all 3 methods. It's over 1 s⁻¹ on both by all 3 methods."}}, "run_times": {"about": "Measured hours of all the calculations that this pair draws on, most of which other records share. A card is a GPU.", "programs": ["dft", "dft", "PET-MAD-S 1.6.0", "simple-dftd3 1.7"], "r²SCAN+rVV10": {"core_hours": 823.04}, "rev-vdW-DF2": {"core_hours": 112.38}, "optB88-vdW": {"core_hours": 124.93}, "HSE06-D3(BJ)": {"core_hours": 7.08, "card_hours": 0.15}, "ωB97M-V": {"core_hours": 11.68, "card_hours": 0.26}, "searches, and other runs": {"core_hours": 410.33, "card_hours": 0.25}}}